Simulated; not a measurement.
{"formula": "Sr3Ag4Sb4", "space_group": "Immm", "property": "relaxed structure and formation energy", "method": {"name": "r²SCAN+rVV10", "program": "dft"}, "notes": ["A learned potential took the relaxation's first steps, and DFT finished it. No distortion of lower symmetry was looked for, except any that an order of spins or orbitals brings, so the crystal may be unstable against one.", "The values with spin–orbit coupling rest on a further run, with no atom moved. All the others leave it out.", "The hull is built from a list of measured and predicted phases of these elements, in the same method. Most of those were relaxed by a learned potential and then loosely by DFT, which in a few left the potential's cell as it was.", "In our tests the cohesive energies of 22 transition metals missed by 0.4 eV per atom on average, and a compound carries its elements' errors in proportion.", "The states at the Fermi level are averaged over about 0.1 eV.", "A label such as Sr1 counts that element's sites, in the structure's order.", "The formation energy is relative to fcc Sr (ferromagnetic in r²SCAN+rVV10, unlike the real metal; the moments lower that metal by about 8 meV per Sr atom), fcc Ag and rhombohedral Sb.", "Our list of phases has no other structure of this formula, so none was compared."], "values": {"formation_energy_eV_per_atom": -0.706, "energy_above_hull_meV_per_atom": 7, "cohesive_energy_eV_per_atom": 3.4, "band_gap_eV": 0.0, "states_at_fermi_level_per_eV_per_atom": 0.15, "unenhanced_sommerfeld_coefficient_mJ_per_K2_per_mol_of_atoms": 0.35, "density_g_per_cm3": 6.88, "volume_Å3_per_atom": 25.93, "magnetic_order": "none", "formation_energy_with_spin_orbit_eV_per_atom": -0.706, "band_gap_with_spin_orbit_eV": 0.0, "states_at_fermi_level_with_spin_orbit_per_eV_per_atom": 0.15, "dimensions_of_bonding": 3, "is_polar": false, "nearest_neighbours_Å": {"Ag–Sb": 2.81, "Sr–Sb": 3.33, "Sr–Ag": 3.4}, "neighbours": {"Sr1": "6 Sb (4 at 3.33 and 2 at 3.42 Å)", "Sr2": "6 Ag (4 at 3.40 and 2 at 3.45 Å), 8 Sb (2 at 3.41, 4 at 3.50 and 2 at 3.97 Å) and 1 Sr at 4.13 Å", "Ag": "4 Sb (1 at 2.81 and 3 at 2.91 Å), 1 Ag at 2.86 Å and 3 Sr (2 at 3.40 and 1 at 3.45 Å)", "Sb1": "2 Ag at 2.81 Å, 1 Sb at 2.90 Å and 6 Sr (2 at 3.33 and 4 at 3.50 Å)", "Sb2": "6 Ag at 2.91 Å and 5 Sr (2 at 3.41, 1 at 3.42 and 2 at 3.97 Å)"}, "lowest_mixture_of_other_formulas": [{"formula": "SrAgSb", "space_group": "P6_3/mmc", "share_of_atoms": 0.818, "formation_energy_eV_per_atom": -0.87, "structure_is_by_analogy": true}, {"formula": "Ag", "share_of_atoms": 0.091}, {"formula": "Sb", "share_of_atoms": 0.091}], "energy_above_that_mixture_meV_per_atom": 7}, "structure": {"cell": {"a": 4.844, "b": 7.464, "c": 15.777}, "sites": [["Sr", "2a", 0, 0, 0], ["Sr", "4j", 0.5, 0, 0.369], ["Ag", "8l", 0, 0.3086, 0.3303], ["Sb", "4h", 0, 0.1941, 0.5], ["Sb", "4i", 0, 0, 0.2171]], "relaxed_in": "r²SCAN+rVV10", "before_relaxation": {"source": "a calculated one, made by putting other elements into a structure from the Materials Project or the Crystallography Open Database and relaxing it with the learned potential PET-OMat", "space_group": "Immm", "cell": {"a": 4.892, "b": 7.577, "c": 15.931}, "sites": [["Sr", "2a", 0, 0, 0], ["Sr", "4j", 0.5, 0, 0.3701], ["Ag", "8l", 0, 0.3081, 0.3301], ["Sb", "4h", 0, 0.1954, 0.5], ["Sb", "4i", 0, 0, 0.2175]]}}, "notes_on_the_results": {"notes": ["No lower state came from starting with parallel spins.", "Its electrons could fill whole bands, but these overlap the next by at least 0.83 eV."], "on_the_method": {"known_error": "On compounds with a large volume per atom in our tests, it missed measured formation enthalpies by 0.06 eV per atom and volumes by 1.7% on average. Its competing phases and elements may have used any of our builds. Put on one zero, their energies agreed within 0.13 meV per atom in nine of ten, but about one magnetic run in fifty ended in another state."}}, "run_times": {"relaxation_and_ground_state": ["r²SCAN+rVV10 single point, 2 runs (11 atoms): 12 s (135 k-points, light settings) and 16 s (45 k-points, spin-polarised) on 4 vCPUs (AMD EPYC).", "r²SCAN+rVV10 single point, 3 runs (11 atoms): from 10 s to 13 s (both of those: 135 k-points, spin-polarised, light settings) on 16 vCPUs, summing to 34 s.", "r²SCAN+rVV10 relaxation (11 atoms, 135 k-points, 5 steps): 12 s on 16 vCPUs (AMD EPYC).", "r²SCAN+rVV10 single point with band energies (11 atoms, 160 k-points, bands at 175 k-points): 20 s on 16 vCPUs (AMD EPYC).", "r²SCAN+rVV10 single point with density of states (11 atoms, 72 k-points, 576-point k-mesh for the density of states): 12 s on 16 vCPUs (AMD EPYC).", "r²SCAN+rVV10+SOC single point with density of states (11 atoms, 72 k-points, 576-point k-mesh for the density of states): 42 s on 16 vCPUs (AMD EPYC).", "Together these used 34 vCPU-minutes."]}}